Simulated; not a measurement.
{"formula": "Sc2HfPd3", "space_group": "Cmmm", "property": "optical response and colour of a metal", "method": {"name": "r²SCAN", "program": "dft", "known_error": "In our tests on 21 metals, its reflectance near 633 nm missed the measured one by 4 percentage points in the median, but by 19 to 28 in copper, TiN and AuAl₂, and in an earlier test by 38 in VN."}, "notes": ["The spectrum is that of independent particles, without local fields or spin–orbit coupling. The free electrons' damping isn't calculated, but taken as 0.1 eV. The transitions between bands are smeared by 0.1 eV, and their lifetimes, which would smooth peaks and dips, are left out.", "A reflectance is a flat surface's at normal incidence, and the colour is that of its mirror reflection in daylight. They and ε are means over polarisations. The film is free-standing and has that mean ε, and the sunlight is AM1.5G. The sphere is far smaller than the wavelength, and a value for a range is a mean over photon energy. The dip is the lowest clear local minimum from 390 to 750 nm, and its place is only rough.", "The lowest plasmon is taken as the first energy at which ε₁ rises through zero with an ε₂ under 2, or under 5 if that zero is sharp. The strongest peak of energy loss can lie far higher. Over 8 eV ε₁ often grazes zero, so the plasmon can be many eV wide, and another zero could have counted. Its energy hasn't been tested against measurement."], "structure": {"cell": {"a": 4.652, "b": 14.303, "c": 3.274}, "sites": [["Sc", "4i", 0, 0.3299, 0], ["Hf", "2a", 0, 0, 0], ["Pd", "2c", 0.5, 0, 0.5], ["Pd", "4j", 0, 0.1547, 0.5]], "relaxed_in": "r²SCAN", "starting_structure": "a calculated one from the Alexandria database"}, "values": {"unscreened_plasma_energy_of_free_electrons_eV": 5.44, "least_unscreened_plasma_energy_over_polarisations_eV": 4.74, "polarisation_of_plasmon_and_onset": "along c", "lowest_plasmon_eV": 11.34, "interband_onset_eV": null, "reflectance_percent": {"450 nm": 23, "550 nm": 41, "633 nm": 57, "650 nm": 59}, "permittivity_at_633_nm": {"ε1": -5.3, "ε2": 7.0}, "dip_in_reflectance": {"wavelength_nm": 440, "reflectance_percent": 22}, "interband_ε2": {"0.5 eV": 33, "0.75 eV": 35, "1 eV": 20, "1.25 eV": 15, "1.5 eV": 9.6, "2 eV": 6.3, "3 eV": 4.7, "5 eV": 14}, "plasmonic_quality_−ε1/ε2_at_633_nm": 0.76, "colour_CIELAB": {"L*": 71, "a*": 9, "b*": 25, "C*": 26}, "sunlight_absorbed_by_an_opaque_piece_percent": 40, "daylight_through_a_10_nm_film_percent": 56, "width_of_hyperbolic_range_eV": 0.0, "absorption_of_a_small_sphere_in_water_um2_per_um3": {"400 to 700 nm": 29, "700 to 1350 nm": 6.7}, "mean_interband_ε2_from_800_to_2500_nm": 22}, "ground_state": {"method": "r²SCAN", "program": "dft", "energy_above_hull_meV_per_atom": 24, "magnetic_order": "none"}, "notes_on_the_results": {"notes": ["The free electrons' plasma energy is 5.44 eV (5.5 along a, 4.7 along b and 6.0 along c). The plasmon is given for light polarised along c, where the crystal conducts best. That polarisation's ε₁ first rises through zero at 2.38 eV, but with an ε₂ of 5.5 that is too damped to count as a plasmon. The lowest zero that is sharp, or has little loss, is the plasmon at 11.34 eV.", "Up to 8 eV, the mean ε₂ of the transitions between bands has a local peak of 15 at 4.6 eV. For light polarised along c, the ε₂ of the transitions between bands is already over 1 at 0.3 eV, the lowest energy that is looked at, so no onset is given. A clear window, in which it stays under 1 just above the plasmon, is looked for only where the plasmon lies under 5 eV.", "At 633 nm, depending on the polarisation, it reflects 60% along a, 57% along b and 55% along c, a contrast of 5 points.", "Between 0.5 and 5 eV, a small sphere of it in water absorbs with its most prominent peak at 2.24 eV, where its cross-section for each volume is 41 μm² per μm³ and ε is −2.5 + 5.4i for the polarisation that absorbs most. The sphere's plasmon needs ε₁ near −3.5 and a small ε₂.", "From 4.80 eV to 5.02 eV, ε₁ is negative for one polarisation and positive for another, and that is the widest of several such stretches. But to count as hyperbolic it has to be larger in size than ε₂ in both, and no such range is 0.05 eV wide. Within that stretch it comes nearest at 4.94 eV, where ε is −0.31 + 14i along a, 0.93 + 14i along b and −0.99 + 14i along c."]}, "run_times": {"this_property": ["r²SCAN single point with independent-particle optics (6 atoms, 560 k-points, 140-point k-mesh for the optics, 117 bands, k·p interpolation between the k-points): 62 s on 4 vCPUs (AMD EPYC)."]}}